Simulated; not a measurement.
{"formula": "AcUN3", "space_group": "Pm-3m", "property": "band gap", "method": {"name": "HSE06, without phonons or spin–orbit coupling, but for the values that name the coupling", "program": "dft", "known_error": "In our three tests on gaps that end in an empty f level, HSE06 without spin–orbit coupling lay 0 to 1.1 eV above the measured optical gap."}, "notes": ["The change that spin–orbit coupling makes to the gap is from HSE06 made self-consistent with it.", "The remaining notes are on the crystal's structure and ground state.", "In our tests against measurement, r²SCAN bound U₂N₃ too strongly, by 0.12 to 0.15 eV per atom, though it had UN's formation energy right."], "caution": "The crystal's structure or ground state is in some doubt; see the notes after the results.", "values": {"band_gap_eV": 2.11, "gap_type": "direct", "valence_top_at": "R", "conduction_bottom_at": "R", "least_direct_gap_eV": 2.11, "band_gap_with_spin_orbit_eV": 1.38, "gap_type_with_spin_orbit": "indirect", "least_direct_gap_with_spin_orbit_eV": 1.9}, "structure": {"cell": {"a": 4.309}, "sites": [["Ac", "1a", 0, 0, 0], ["U", "1b", 0.5, 0.5, 0.5], ["N", "3c", 0, 0.5, 0.5]], "relaxed_in": "r²SCAN", "starting_structure": "a calculated one from the Open Quantum Materials Database"}, "ground_state": {"method": "r²SCAN", "program": "dft", "energy_above_hull_meV_per_atom": 52, "band_gap_eV": 1.13, "band_gap_with_spin_orbit_eV": 0.42, "magnetic_order": "none"}, "notes_on_the_results": {"notes": ["The remaining notes are on the crystal's structure and ground state.", "The crystal lies 52 meV per atom above another structure of this formula, one built by analogy with a form of LaUN₃, in space group Pnma."]}, "run_times": {"this_property": ["HSE06 single point, 2 runs (5 atoms): 12 s (54 k-points) and 52 s (256 k-points) on 16 vCPUs.", "HSE06+SOC single point (5 atoms, 54 k-points): 1.8 min on 16 vCPUs (AMD EPYC).", "Together these used 45 vCPU-minutes."]}}